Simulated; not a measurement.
{"formula": "FeP4O11", "space_group": "P-1", "property": "infrared spectrum", "method": {"name": "r²SCAN+U (U = 2.5 eV on Fe), from the harmonic vibrations at Γ and the Born charges, with those charges from Berry phases, and with the electronic permittivity in HSE06", "program": "dft", "known_error": "In our tests of r²SCAN on 200 measured infrared and Raman lines of 41 crystals, half of the frequencies were within 1.6% and nine in ten within 7%, soft ones worst, but no intensity was compared with a measurement; none of those tests was on a magnet."}, "notes": ["In our tests HSE06's electronic permittivity was 5% below the measured one in MnO, and 7 to 25% below PBEsol+U's in four oxides.", "By symmetry, the optical modes are 96Ag, seen in Raman spectra alone; and 93Au, seen in infrared spectra alone.", "Only a few kinds of bond are examined in naming a mode's motion, so it may also stretch others.", "The lines are at their harmonic, transverse frequencies. Stability away from Γ wasn't calculated. Intensities are areas, averaged over directions and for a mole of the formula as it's written. A relative one has the largest as 100, and is null where symmetry forbids the line. Only the main shares of the kinetic energy are given.", "The remaining notes are on the crystal's structure and ground state.", "In our tests on oxides, the gap in r²SCAN with a U missed measured ones by 0.5 eV on average, and was about as often too wide as too narrow.", "r²SCAN+U can choose the wrong magnetic order, or give one to a crystal that really has none."], "caution": "Some of these results are doubtful; see the notes after them.", "values": {"infrared_active_lines": 93, "strongest_line_cm-1": 1061, "its_intensity_km_per_mol": 1432, "total_intensity_km_per_mol": 12151, "highest_polar_longitudinal_frequency_cm-1": 1375, "lines": [{"frequency_cm-1": 34, "symmetry": "Ag", "relative_intensity": null, "raman_active": true, "kinetic_energy": "O 76%, P 17%"}, {"frequency_cm-1": 55, "symmetry": "Au", "relative_intensity": 0, "raman_active": false, "kinetic_energy": "O 81%"}, {"frequency_cm-1": 59, "symmetry": "Ag", "relative_intensity": null, "raman_active": true, "kinetic_energy": "O 65%, P 28%"}, {"frequency_cm-1": 62, "symmetry": "Ag", "relative_intensity": null, "raman_active": true, "kinetic_energy": "O 59%, P 30%"}, {"frequency_cm-1": 69, "symmetry": "Ag", "relative_intensity": null, "raman_active": true, "kinetic_energy": "O 70%, P 27%"}, {"frequency_cm-1": 73, "symmetry": "Au", "relative_intensity": 0, "raman_active": false, "kinetic_energy": "O 79%, P 19%"}, {"frequency_cm-1": 74, "symmetry": "Ag", "relative_intensity": null, "raman_active": true, "kinetic_energy": "O 58%, P 22%, Fe 21%"}, {"frequency_cm-1": 79, "symmetry": "Ag", "relative_intensity": null, "raman_active": true, "kinetic_energy": "O 66%, P 28%"}, {"frequency_cm-1": 80, "symmetry": "Au", "relative_intensity": 0, "raman_active": false, "kinetic_energy": "O 77%, P 17%"}, {"frequency_cm-1": 84, "symmetry": "Ag", "relative_intensity": null, "raman_active": true, "kinetic_energy": "O 58%, P 23%, Fe 19%"}, {"frequency_cm-1": 87, "symmetry": "Ag", "relative_intensity": null, "raman_active": true, "kinetic_energy": "O 66%, Fe 19%"}, {"frequency_cm-1": 88, "symmetry": "Au", "relative_intensity": 0, "raman_active": false, "kinetic_energy": "O 74%, P 20%"}, {"frequency_cm-1": 98, "symmetry": "Ag", "relative_intensity": null, "raman_active": true, "kinetic_energy": "O 63%, P 27%"}, {"frequency_cm-1": 99, "symmetry": "Au", "relative_intensity": 0, "raman_active": false, "kinetic_energy": "O 70%, P 21%"}, {"frequency_cm-1": 100, "symmetry": "Ag", "relative_intensity": null, "raman_active": true, "kinetic_energy": "O 70%, P 22%"}, {"frequency_cm-1": 105, "symmetry": "Ag", "relative_intensity": null, "raman_active": true, "kinetic_energy": "O 58%, P 24%, Fe 17%"}, {"frequency_cm-1": 106, "symmetry": "Au", "relative_intensity": 0, "raman_active": false, "kinetic_energy": "O 75%, P 17%"}, {"frequency_cm-1": 109, "symmetry": "Au", "relative_intensity": 0, "raman_active": false, "kinetic_energy": "O 54%, P 25%, Fe 21%"}, {"frequency_cm-1": 116, "symmetry": "Au", "relative_intensity": 0, "raman_active": false, "kinetic_energy": "O 68%, P 16%, Fe 15%"}, {"frequency_cm-1": 118, "symmetry": "Au", "relative_intensity": 0, "raman_active": false, "kinetic_energy": "O 69%, P 16%"}, {"frequency_cm-1": 127, "symmetry": "Ag", "relative_intensity": null, "raman_active": true, "kinetic_energy": "O 64%, P 23%"}, {"frequency_cm-1": 132, "symmetry": "Ag", "relative_intensity": null, "raman_active": true, "kinetic_energy": "O 69%, P 17%"}, {"frequency_cm-1": 135, "symmetry": "Au", "relative_intensity": 0, "raman_active": false, "kinetic_energy": "O 69%, P 22%"}, {"frequency_cm-1": 137, "symmetry": "Au", "relative_intensity": 0, "raman_active": false, "kinetic_energy": "O 74%, P 18%"}, {"frequency_cm-1": 139, "symmetry": "Ag", "relative_intensity": null, "raman_active": true, "kinetic_energy": "O 73%, P 22%"}, {"frequency_cm-1": 146, "symmetry": "Ag", "relative_intensity": null, "raman_active": true, "kinetic_energy": "O 63%, Fe 27%"}, {"frequency_cm-1": 149, "symmetry": "Au", "relative_intensity": 0, "raman_active": false, "kinetic_energy": "O 60%, Fe 25%"}, {"frequency_cm-1": 153, "symmetry": "Ag", "relative_intensity": null, "raman_active": true, "kinetic_energy": "O 67%, Fe 21%"}, {"frequency_cm-1": 154, "symmetry": "Au", "relative_intensity": 1, "raman_active": false, "kinetic_energy": "Fe 51%, O 37%"}, {"frequency_cm-1": 158, "symmetry": "Au", "relative_intensity": 0, "raman_active": false, "kinetic_energy": "O 56%, Fe 28%, P 16%"}, {"frequency_cm-1": 162, "symmetry": "Ag", "relative_intensity": null, "raman_active": true, "kinetic_energy": "Fe 56%, O 38%"}, {"frequency_cm-1": 173, "symmetry": "Ag", "relative_intensity": null, "raman_active": true, "kinetic_energy": "O 63%, Fe 25%"}, {"frequency_cm-1": 174, "symmetry": "Au", "relative_intensity": 1, "raman_active": false, "kinetic_energy": "O 52%, Fe 30%, P 18%"}, {"frequency_cm-1": 177, "symmetry": "Au", "relative_intensity": 1, "raman_active": false, "kinetic_energy": "O 64%, P 18%, Fe 18%"}, {"frequency_cm-1": 180, "symmetry": "Ag", "relative_intensity": null, "raman_active": true, "kinetic_energy": "O 61%, Fe 21%, P 18%"}, {"frequency_cm-1": 185, "symmetry": "Au", "relative_intensity": 2, "raman_active": false, "kinetic_energy": "O 61%, Fe 26%"}, {"frequency_cm-1": 185, "symmetry": "Ag", "relative_intensity": null, "raman_active": true, "kinetic_energy": "O 71%, Fe 16%"}, {"frequency_cm-1": 189, "symmetry": "Ag", "relative_intensity": null, "raman_active": true, "kinetic_energy": "O 61%, Fe 23%, P 16%"}, {"frequency_cm-1": 193, "symmetry": "Au", "relative_intensity": 0, "raman_active": false, "kinetic_energy": "O 69%, P 19%"}, {"frequency_cm-1": 208, "symmetry": "Au", "relative_intensity": 5, "raman_active": false, "kinetic_energy": "O 57%, Fe 32%"}, {"frequency_cm-1": 211, "symmetry": "Ag", "relative_intensity": null, "raman_active": true, "kinetic_energy": "O 68%, Fe 18%"}, {"frequency_cm-1": 211, "symmetry": "Au", "relative_intensity": 0, "raman_active": false, "kinetic_energy": "O 72%"}, {"frequency_cm-1": 213, "symmetry": "Ag", "relative_intensity": null, "raman_active": true, "kinetic_energy": "O 67%, Fe 22%"}, {"frequency_cm-1": 221, "symmetry": "Ag", "relative_intensity": null, "raman_active": true, "kinetic_energy": "O 67%, Fe 18%, P 15%"}, {"frequency_cm-1": 221, "symmetry": "Au", "relative_intensity": 0, "raman_active": false, "kinetic_energy": "O 74%, Fe 16%"}, {"frequency_cm-1": 225, "symmetry": "Ag", "relative_intensity": null, "raman_active": true, "kinetic_energy": "O 66%, Fe 22%"}, {"frequency_cm-1": 227, "symmetry": "Au", "relative_intensity": 5, "raman_active": false, "kinetic_energy": "O 56%, Fe 34%"}, {"frequency_cm-1": 229, "symmetry": "Ag", "relative_intensity": null, "raman_active": true, "kinetic_energy": "O 74%"}, {"frequency_cm-1": 233, "symmetry": "Au", "relative_intensity": 1, "raman_active": false, "kinetic_energy": "O 83%"}, {"frequency_cm-1": 236, "symmetry": "Ag", "relative_intensity": null, "raman_active": true, "kinetic_energy": "O 76%, P 18%"}, {"frequency_cm-1": 240, "symmetry": "Ag", "relative_intensity": null, "raman_active": true, "kinetic_energy": "O 70%, Fe 18%"}, {"frequency_cm-1": 242, "symmetry": "Au", "relative_intensity": 2, "raman_active": false, "kinetic_energy": "O 74%"}, {"frequency_cm-1": 253, "symmetry": "Au", "relative_intensity": 1, "raman_active": false, "kinetic_energy": "O 58%, Fe 27%, P 15%"}, {"frequency_cm-1": 257, "symmetry": "Ag", "relative_intensity": null, "raman_active": true, "kinetic_energy": "O 59%, Fe 32%"}, {"frequency_cm-1": 258, "symmetry": "Au", "relative_intensity": 5, "raman_active": false, "kinetic_energy": "O 62%, Fe 28%"}, {"frequency_cm-1": 263, "symmetry": "Au", "relative_intensity": 1, "raman_active": false, "kinetic_energy": "O 84%"}, {"frequency_cm-1": 264, "symmetry": "Ag", "relative_intensity": null, "raman_active": true, "kinetic_energy": "O 67%, Fe 21%"}, {"frequency_cm-1": 270, "symmetry": "Au", "relative_intensity": 3, "raman_active": false, "kinetic_energy": "O 76%"}, {"frequency_cm-1": 280, "symmetry": "Au", "relative_intensity": 0, "raman_active": false, "kinetic_energy": "O 84%"}, {"frequency_cm-1": 280, "symmetry": "Ag", "relative_intensity": null, "raman_active": true, "kinetic_energy": "O 85%"}, {"frequency_cm-1": 287, "symmetry": "Au", "relative_intensity": 0, "raman_active": false, "kinetic_energy": "O 90%"}, {"frequency_cm-1": 290, "symmetry": "Ag", "relative_intensity": null, "raman_active": true, "kinetic_energy": "O 75%"}, {"frequency_cm-1": 295, "symmetry": "Ag", "relative_intensity": null, "raman_active": true, "kinetic_energy": "O 78%, P 18%"}, {"frequency_cm-1": 300, "symmetry": "Au", "relative_intensity": 3, "raman_active": false, "kinetic_energy": "O 70%, P 22%"}, {"frequency_cm-1": 303, "symmetry": "Ag", "relative_intensity": null, "raman_active": true, "kinetic_energy": "O 80%, P 19%"}, {"frequency_cm-1": 304, "symmetry": "Ag", "relative_intensity": null, "raman_active": true, "kinetic_energy": "O 88%"}, {"frequency_cm-1": 304, "symmetry": "Au", "relative_intensity": 0, "raman_active": false, "kinetic_energy": "O 84%"}, {"frequency_cm-1": 308, "symmetry": "Ag", "relative_intensity": null, "raman_active": true, "kinetic_energy": "O 87%"}, {"frequency_cm-1": 315, "symmetry": "Au", "relative_intensity": 1, "raman_active": false, "kinetic_energy": "O 76%, P 18%"}, {"frequency_cm-1": 316, "symmetry": "Ag", "relative_intensity": null, "raman_active": true, "kinetic_energy": "O 84%"}, {"frequency_cm-1": 324, "symmetry": "Au", "relative_intensity": 0, "raman_active": false, "kinetic_energy": "O 85%"}, {"frequency_cm-1": 326, "symmetry": "Au", "relative_intensity": 0, "raman_active": false, "kinetic_energy": "O 85%"}, {"frequency_cm-1": 328, "symmetry": "Ag", "relative_intensity": null, "raman_active": true, "kinetic_energy": "O 86%"}, {"frequency_cm-1": 336, "symmetry": "Au", "relative_intensity": 1, "raman_active": false, "kinetic_energy": "O 81%"}, {"frequency_cm-1": 344, "symmetry": "Ag", "relative_intensity": null, "raman_active": true, "kinetic_energy": "O 81%"}, {"frequency_cm-1": 346, "symmetry": "Ag", "relative_intensity": null, "raman_active": true, "kinetic_energy": "O 83%"}, {"frequency_cm-1": 349, "symmetry": "Au", "relative_intensity": 2, "raman_active": false, "kinetic_energy": "O 84%"}, {"frequency_cm-1": 354, "symmetry": "Au", "relative_intensity": 3, "raman_active": false, "kinetic_energy": "O 82%"}, {"frequency_cm-1": 359, "symmetry": "Ag", "relative_intensity": null, "raman_active": true, "kinetic_energy": "O 75%"}, {"frequency_cm-1": 370, "symmetry": "Au", "relative_intensity": 2, "raman_active": false, "kinetic_energy": "O 81%, P 15%"}, {"frequency_cm-1": 370, "symmetry": "Ag", "relative_intensity": null, "raman_active": true, "kinetic_energy": "O 92%"}, {"frequency_cm-1": 371, "symmetry": "Au", "relative_intensity": 0, "raman_active": false, "kinetic_energy": "O 91%"}, {"frequency_cm-1": 380, "symmetry": "Au", "relative_intensity": 2, "raman_active": false, "kinetic_energy": "O 91%"}, {"frequency_cm-1": 380, "symmetry": "Ag", "relative_intensity": null, "raman_active": true, "kinetic_energy": "O 78%, P 21%"}, {"frequency_cm-1": 382, "symmetry": "Ag", "relative_intensity": null, "raman_active": true, "kinetic_energy": "O 89%"}, {"frequency_cm-1": 393, "symmetry": "Ag", "relative_intensity": null, "raman_active": true, "kinetic_energy": "O 84%"}, {"frequency_cm-1": 404, "symmetry": "Au", "relative_intensity": 2, "raman_active": false, "kinetic_energy": "O 89%"}, {"frequency_cm-1": 410, "symmetry": "Ag", "relative_intensity": null, "raman_active": true, "kinetic_energy": "O 61%, P 38%"}, {"frequency_cm-1": 410, "symmetry": "Ag", "relative_intensity": null, "raman_active": true, "kinetic_energy": "O 78%, P 21%"}, {"frequency_cm-1": 412, "symmetry": "Au", "relative_intensity": 14, "raman_active": false, "kinetic_energy": "O 66%, P 34%"}, {"frequency_cm-1": 413, "symmetry": "Au", "relative_intensity": 13, "raman_active": false, "kinetic_energy": "O 78%, P 21%"}, {"frequency_cm-1": 420, "symmetry": "Ag", "relative_intensity": null, "raman_active": true, "kinetic_energy": "O 83%, P 17%"}, {"frequency_cm-1": 420, "symmetry": "Au", "relative_intensity": 7, "raman_active": false, "kinetic_energy": "O 76%, P 24%"}, {"frequency_cm-1": 436, "symmetry": "Au", "relative_intensity": 2, "raman_active": false, "kinetic_energy": "O 84%"}, {"frequency_cm-1": 439, "symmetry": "Ag", "relative_intensity": null, "raman_active": true, "kinetic_energy": "O 76%, P 23%"}, {"frequency_cm-1": 446, "symmetry": "Au", "relative_intensity": 3, "raman_active": false, "kinetic_energy": "O 73%, P 25%"}, {"frequency_cm-1": 450, "symmetry": "Ag", "relative_intensity": null, "raman_active": true, "kinetic_energy": "O 76%, P 24%"}, {"frequency_cm-1": 452, "symmetry": "Au", "relative_intensity": 15, "raman_active": false, "kinetic_energy": "O 72%, P 27%"}, {"frequency_cm-1": 456, "symmetry": "Ag", "relative_intensity": null, "raman_active": true, "kinetic_energy": "O 75%, P 25%"}, {"frequency_cm-1": 459, "symmetry": "Ag", "relative_intensity": null, "raman_active": true, "kinetic_energy": "O 71%, P 28%"}, {"frequency_cm-1": 467, "symmetry": "Au", "relative_intensity": 11, "raman_active": false, "kinetic_energy": "O 68%, P 32%"}, {"frequency_cm-1": 467, "symmetry": "Ag", "relative_intensity": null, "raman_active": true, "kinetic_energy": "O 68%, P 31%"}, {"frequency_cm-1": 469, "symmetry": "Au", "relative_intensity": 18, "raman_active": false, "kinetic_energy": "O 69%, P 30%"}, {"frequency_cm-1": 473, "symmetry": "Ag", "relative_intensity": null, "raman_active": true, "kinetic_energy": "O 81%, P 18%"}, {"frequency_cm-1": 478, "symmetry": "Ag", "relative_intensity": null, "raman_active": true, "kinetic_energy": "O 71%, P 27%"}, {"frequency_cm-1": 481, "symmetry": "Au", "relative_intensity": 19, "raman_active": false, "kinetic_energy": "O 71%, P 29%"}, {"frequency_cm-1": 482, "symmetry": "Ag", "relative_intensity": null, "raman_active": true, "kinetic_energy": "O 71%, P 28%"}, {"frequency_cm-1": 486, "symmetry": "Au", "relative_intensity": 5, "raman_active": false, "kinetic_energy": "O 72%, P 26%"}, {"frequency_cm-1": 488, "symmetry": "Au", "relative_intensity": 13, "raman_active": false, "kinetic_energy": "O 69%, P 29%"}, {"frequency_cm-1": 493, "symmetry": "Au", "relative_intensity": 7, "raman_active": false, "kinetic_energy": "O 70%, P 28%"}, {"frequency_cm-1": 494, "symmetry": "Ag", "relative_intensity": null, "raman_active": true, "kinetic_energy": "O 71%, P 28%"}, {"frequency_cm-1": 499, "symmetry": "Au", "relative_intensity": 2, "raman_active": false, "kinetic_energy": "O 73%, P 27%"}, {"frequency_cm-1": 514, "symmetry": "Ag", "relative_intensity": null, "raman_active": true, "kinetic_energy": "O 70%, P 28%"}, {"frequency_cm-1": 522, "symmetry": "Ag", "relative_intensity": null, "raman_active": true, "kinetic_energy": "O 74%, P 25%"}, {"frequency_cm-1": 525, "symmetry": "Au", "relative_intensity": 4, "raman_active": false, "kinetic_energy": "O 70%, P 29%"}, {"frequency_cm-1": 533, "symmetry": "Ag", "relative_intensity": null, "raman_active": true, "kinetic_energy": "O 67%, P 32%"}, {"frequency_cm-1": 534, "symmetry": "Au", "relative_intensity": 2, "raman_active": false, "kinetic_energy": "O 71%, P 27%"}, {"frequency_cm-1": 540, "symmetry": "Au", "relative_intensity": 10, "raman_active": false, "kinetic_energy": "O 72%, P 27%"}, {"frequency_cm-1": 545, "symmetry": "Ag", "relative_intensity": null, "raman_active": true, "kinetic_energy": "O 74%, P 25%"}, {"frequency_cm-1": 558, "symmetry": "Ag", "relative_intensity": null, "raman_active": true, "kinetic_energy": "O 75%, P 24%"}, {"frequency_cm-1": 558, "symmetry": "Au", "relative_intensity": 2, "raman_active": false, "kinetic_energy": "O 71%, P 27%"}, {"frequency_cm-1": 563, "symmetry": "Ag", "relative_intensity": null, "raman_active": true, "kinetic_energy": "O 65%, P 33%"}, {"frequency_cm-1": 563, "symmetry": "Au", "relative_intensity": 10, "raman_active": false, "kinetic_energy": "O 73%, P 26%"}, {"frequency_cm-1": 575, "symmetry": "Au", "relative_intensity": 2, "raman_active": false, "kinetic_energy": "O 68%, P 30%"}, {"frequency_cm-1": 582, "symmetry": "Ag", "relative_intensity": null, "raman_active": true, "kinetic_energy": "O 75%, P 24%"}, {"frequency_cm-1": 609, "symmetry": "Ag", "relative_intensity": null, "raman_active": true, "kinetic_energy": "O 55%, P 44%"}, {"frequency_cm-1": 614, "symmetry": "Au", "relative_intensity": 3, "raman_active": false, "kinetic_energy": "O 53%, P 47%"}, {"frequency_cm-1": 623, "symmetry": "Au", "relative_intensity": 2, "raman_active": false, "kinetic_energy": "O 52%, P 47%"}, {"frequency_cm-1": 634, "symmetry": "Ag", "relative_intensity": null, "raman_active": true, "kinetic_energy": "P 57%, O 43%"}, {"frequency_cm-1": 685, "symmetry": "Au", "relative_intensity": 7, "raman_active": false, "kinetic_energy": "O 55%, P 44%"}, {"frequency_cm-1": 692, "symmetry": "Ag", "relative_intensity": null, "raman_active": true, "kinetic_energy": "P 51%, O 48%"}, {"frequency_cm-1": 695, "symmetry": "Au", "relative_intensity": 5, "raman_active": false, "kinetic_energy": "P 58%, O 42%"}, {"frequency_cm-1": 698, "symmetry": "Ag", "relative_intensity": null, "raman_active": true, "kinetic_energy": "O 55%, P 44%"}, {"frequency_cm-1": 715, "symmetry": "Ag", "relative_intensity": null, "raman_active": true, "kinetic_energy": "P 56%, O 44%"}, {"frequency_cm-1": 720, "symmetry": "Au", "relative_intensity": 3, "raman_active": false, "kinetic_energy": "P 57%, O 43%", "motion": "stretches P–O"}, {"frequency_cm-1": 722, "symmetry": "Au", "relative_intensity": 0, "raman_active": false, "kinetic_energy": "P 61%, O 38%"}, {"frequency_cm-1": 738, "symmetry": "Ag", "relative_intensity": null, "raman_active": true, "kinetic_energy": "P 58%, O 42%", "motion": "stretches P–O"}, {"frequency_cm-1": 739, "symmetry": "Au", "relative_intensity": 3, "raman_active": false, "kinetic_energy": "P 57%, O 43%", "motion": "stretches P–O"}, {"frequency_cm-1": 745, "symmetry": "Ag", "relative_intensity": null, "raman_active": true, "kinetic_energy": "P 58%, O 42%", "motion": "stretches P–O"}, {"frequency_cm-1": 751, "symmetry": "Au", "relative_intensity": 20, "raman_active": false, "kinetic_energy": "P 65%, O 35%", "motion": "stretches P–O"}, {"frequency_cm-1": 758, "symmetry": "Ag", "relative_intensity": null, "raman_active": true, "kinetic_energy": "P 63%, O 37%", "motion": "stretches P–O"}, {"frequency_cm-1": 764, "symmetry": "Ag", "relative_intensity": null, "raman_active": true, "kinetic_energy": "P 65%, O 35%", "motion": "stretches P–O"}, {"frequency_cm-1": 777, "symmetry": "Au", "relative_intensity": 0, "raman_active": false, "kinetic_energy": "P 66%, O 34%", "motion": "stretches P–O"}, {"frequency_cm-1": 784, "symmetry": "Au", "relative_intensity": 7, "raman_active": false, "kinetic_energy": "P 65%, O 35%", "motion": "stretches P–O"}, {"frequency_cm-1": 788, "symmetry": "Ag", "relative_intensity": null, "raman_active": true, "kinetic_energy": "P 67%, O 33%", "motion": "stretches P–O"}, {"frequency_cm-1": 936, "symmetry": "Ag", "relative_intensity": null, "raman_active": true, "kinetic_energy": "O 79%, P 21%", "motion": "stretches P–O"}, {"frequency_cm-1": 941, "symmetry": "Au", "relative_intensity": 82, "raman_active": false, "kinetic_energy": "O 81%, P 19%", "motion": "stretches P–O"}, {"frequency_cm-1": 954, "symmetry": "Ag", "relative_intensity": null, "raman_active": true, "kinetic_energy": "O 81%, P 19%", "motion": "stretches P–O"}, {"frequency_cm-1": 955, "symmetry": "Au", "relative_intensity": 72, "raman_active": false, "kinetic_energy": "O 76%, P 24%", "motion": "stretches P–O"}, {"frequency_cm-1": 963, "symmetry": "Ag", "relative_intensity": null, "raman_active": true, "kinetic_energy": "O 77%, P 23%", "motion": "stretches P–O"}, {"frequency_cm-1": 988, "symmetry": "Au", "relative_intensity": 11, "raman_active": false, "kinetic_energy": "O 77%, P 23%", "motion": "stretches P–O"}, {"frequency_cm-1": 998, "symmetry": "Au", "relative_intensity": 29, "raman_active": false, "kinetic_energy": "O 78%, P 22%", "motion": "stretches P–O"}, {"frequency_cm-1": 1017, "symmetry": "Ag", "relative_intensity": null, "raman_active": true, "kinetic_energy": "O 78%, P 22%", "motion": "stretches P–O"}, {"frequency_cm-1": 1020, "symmetry": "Au", "relative_intensity": 6, "raman_active": false, "kinetic_energy": "O 80%, P 20%", "motion": "stretches P–O"}, {"frequency_cm-1": 1038, "symmetry": "Ag", "relative_intensity": null, "raman_active": true, "kinetic_energy": "O 78%, P 22%", "motion": "stretches P–O"}, {"frequency_cm-1": 1049, "symmetry": "Ag", "relative_intensity": null, "raman_active": true, "kinetic_energy": "O 78%, P 22%", "motion": "stretches P–O"}, {"frequency_cm-1": 1061, "symmetry": "Au", "relative_intensity": 100, "raman_active": false, "kinetic_energy": "O 76%, P 24%", "motion": "stretches P–O"}, {"frequency_cm-1": 1076, "symmetry": "Ag", "relative_intensity": null, "raman_active": true, "kinetic_energy": "O 84%, P 16%", "motion": "stretches P–O"}, {"frequency_cm-1": 1083, "symmetry": "Au", "relative_intensity": 18, "raman_active": false, "kinetic_energy": "O 88%", "motion": "stretches P–O"}, {"frequency_cm-1": 1107, "symmetry": "Au", "relative_intensity": 9, "raman_active": false, "kinetic_energy": "O 94%", "motion": "stretches P–O"}, {"frequency_cm-1": 1109, "symmetry": "Ag", "relative_intensity": null, "raman_active": true, "kinetic_energy": "O 84%, P 16%", "motion": "stretches P–O"}, {"frequency_cm-1": 1116, "symmetry": "Ag", "relative_intensity": null, "raman_active": true, "kinetic_energy": "O 93%", "motion": "stretches P–O"}, {"frequency_cm-1": 1120, "symmetry": "Au", "relative_intensity": 7, "raman_active": false, "kinetic_energy": "O 86%", "motion": "stretches P–O"}, {"frequency_cm-1": 1125, "symmetry": "Ag", "relative_intensity": null, "raman_active": true, "kinetic_energy": "O 89%", "motion": "stretches P–O"}, {"frequency_cm-1": 1125, "symmetry": "Au", "relative_intensity": 8, "raman_active": false, "kinetic_energy": "O 86%", "motion": "stretches P–O"}, {"frequency_cm-1": 1144, "symmetry": "Ag", "relative_intensity": null, "raman_active": true, "kinetic_energy": "O 79%, P 21%", "motion": "stretches P–O"}, {"frequency_cm-1": 1144, "symmetry": "Au", "relative_intensity": 16, "raman_active": false, "kinetic_energy": "O 79%, P 21%", "motion": "stretches P–O"}, {"frequency_cm-1": 1161, "symmetry": "Au", "relative_intensity": 26, "raman_active": false, "kinetic_energy": "O 75%, P 25%", "motion": "stretches P–O"}, {"frequency_cm-1": 1162, "symmetry": "Ag", "relative_intensity": null, "raman_active": true, "kinetic_energy": "O 78%, P 22%", "motion": "stretches P–O"}, {"frequency_cm-1": 1164, "symmetry": "Au", "relative_intensity": 4, "raman_active": false, "kinetic_energy": "O 80%, P 20%", "motion": "stretches P–O"}, {"frequency_cm-1": 1167, "symmetry": "Ag", "relative_intensity": null, "raman_active": true, "kinetic_energy": "O 78%, P 22%", "motion": "stretches P–O"}, {"frequency_cm-1": 1170, "symmetry": "Au", "relative_intensity": 3, "raman_active": false, "kinetic_energy": "O 77%, P 23%", "motion": "stretches P–O"}, {"frequency_cm-1": 1173, "symmetry": "Ag", "relative_intensity": null, "raman_active": true, "kinetic_energy": "O 77%, P 23%", "motion": "stretches P–O"}, {"frequency_cm-1": 1290, "symmetry": "Ag", "relative_intensity": null, "raman_active": true, "kinetic_energy": "O 59%, P 41%", "motion": "stretches P–O"}, {"frequency_cm-1": 1291, "symmetry": "Au", "relative_intensity": 39, "raman_active": false, "kinetic_energy": "O 59%, P 41%", "motion": "stretches P–O"}, {"frequency_cm-1": 1300, "symmetry": "Ag", "relative_intensity": null, "raman_active": true, "kinetic_energy": "O 57%, P 43%", "motion": "stretches P–O"}, {"frequency_cm-1": 1303, "symmetry": "Ag", "relative_intensity": null, "raman_active": true, "kinetic_energy": "O 58%, P 42%", "motion": "stretches P–O"}, {"frequency_cm-1": 1304, "symmetry": "Au", "relative_intensity": 2, "raman_active": false, "kinetic_energy": "O 58%, P 42%", "motion": "stretches P–O"}, {"frequency_cm-1": 1308, "symmetry": "Au", "relative_intensity": 31, "raman_active": false, "kinetic_energy": "O 58%, P 42%", "motion": "stretches P–O"}, {"frequency_cm-1": 1309, "symmetry": "Ag", "relative_intensity": null, "raman_active": true, "kinetic_energy": "O 57%, P 43%", "motion": "stretches P–O"}, {"frequency_cm-1": 1314, "symmetry": "Au", "relative_intensity": 80, "raman_active": false, "kinetic_energy": "O 55%, P 45%", "motion": "stretches P–O"}, {"frequency_cm-1": 1319, "symmetry": "Ag", "relative_intensity": null, "raman_active": true, "kinetic_energy": "O 56%, P 44%", "motion": "stretches P–O"}, {"frequency_cm-1": 1320, "symmetry": "Au", "relative_intensity": 29, "raman_active": false, "kinetic_energy": "O 55%, P 45%", "motion": "stretches P–O"}, {"frequency_cm-1": 1322, "symmetry": "Ag", "relative_intensity": null, "raman_active": true, "kinetic_energy": "O 56%, P 44%", "motion": "stretches P–O"}, {"frequency_cm-1": 1327, "symmetry": "Au", "relative_intensity": 6, "raman_active": false, "kinetic_energy": "O 58%, P 42%", "motion": "stretches P–O"}, {"frequency_cm-1": 1337, "symmetry": "Ag", "relative_intensity": null, "raman_active": true, "kinetic_energy": "O 60%, P 40%", "motion": "stretches P–O"}, {"frequency_cm-1": 1352, "symmetry": "Au", "relative_intensity": 3, "raman_active": false, "kinetic_energy": "O 57%, P 43%", "motion": "stretches P–O"}, {"frequency_cm-1": 1367, "symmetry": "Au", "relative_intensity": 4, "raman_active": false, "kinetic_energy": "O 59%, P 41%", "motion": "stretches P–O"}, {"frequency_cm-1": 1378, "symmetry": "Ag", "relative_intensity": null, "raman_active": true, "kinetic_energy": "O 57%, P 43%", "motion": "stretches P–O"}]}, "structure": {"cell": {"a": 9.208, "b": 9.269, "c": 10.697, "alpha": 108.88, "beta": 107.73, "gamma": 91.01}, "sites": [["Fe", "2i", 0.2272, 0.2689, 0.0017], ["Fe", "2i", 0.2561, 0.7814, 0.5197], ["P", "2i", 0.09, 0.4466, 0.2527], ["P", "2i", 0.098, 0.2272, 0.4099], ["P", "2i", 0.0976, 0.904, 0.2595], ["P", "2i", 0.2369, 0.5759, 0.8855], ["P", "2i", 0.2641, 0.9126, 0.0569], ["P", "2i", 0.4148, 0.1122, 0.7866], ["P", "2i", 0.4313, 0.25, 0.5727], ["P", "2i", 0.4404, 0.5874, 0.7238], ["O", "2i", 0.0304, 0.7621, 0.5367], ["O", "2i", 0.0543, 0.1888, 0.8026], ["O", "2i", 0.0807, 0.3336, 0.1146], ["O", "2i", 0.0853, 0.0851, 0.2765], ["O", "2i", 0.0873, 0.5315, 0.7535], ["O", "2i", 0.1396, 0.3661, 0.3707], ["O", "2i", 0.1818, 0.8566, 0.1426], ["O", "2i", 0.1864, 0.5963, 0.3162], ["O", "2i", 0.1985, 0.0301, 0.0016], ["O", "2i", 0.2078, 0.9095, 0.3948], ["O", "2i", 0.2376, 0.512, 0.9936], ["O", "2i", 0.2497, 0.2282, 0.5309], ["O", "2i", 0.2642, 0.7587, 0.9358], ["O", "2i", 0.2933, 0.9855, 0.6917], ["O", "2i", 0.3149, 0.64, 0.6314], ["O", "2i", 0.3669, 0.5258, 0.8207], ["O", "2i", 0.3907, 0.2357, 0.9045], ["O", "2i", 0.412, 0.3155, 0.1913], ["O", "2i", 0.4358, 0.9638, 0.1511], ["O", "2i", 0.4789, 0.4272, 0.6311], ["O", "2i", 0.4846, 0.1964, 0.7014], ["O", "2i", 0.4941, 0.1761, 0.461]], "relaxed_in": "r²SCAN+U (U = 2.5 eV on Fe)", "starting_structure": "a measured one from the Crystallography Open Database"}, "ground_state": {"method": "r²SCAN+U", "program": "dft", "energy_above_hull_meV_per_atom": 0, "magnetic_order": "ferrimagnetic", "kind_of_order_is_decided_in_this_method": false}, "notes_on_the_results": {"notes": ["The second strongest line, at 941 cm⁻¹, is 82% as strong as the strongest, so a small error could make them change places.", "The Born charges, as means over directions and each element's atoms, are 2.54 for Fe, 3.69 for P and −1.57 for O. A line's dipole needn't follow from the mean Born charges, since their principal values run from −3.50 to −0.84 for O.", "The remaining notes are on the crystal's structure and ground state.", "The magnetic order is undecided, since the lowest states are too close to rank with confidence. Its opposed Fe moments are equal, as in an antiferromagnet, and it counts as ferrimagnetic only because no symmetry relates their sites."]}, "run_times": {"this_property": ["r²SCAN+U finite-difference Γ-point phonons with their ground state (64 atoms, 18 k-points, spin-polarised): 3.1 h on 16 vCPUs (Intel Xeon).", "r²SCAN+U single point with Berry-phase polarisation, 161 runs (64 atoms, 3×3×3 k-mesh, spin-polarised): 4.3 to 18 min each on 16 vCPUs, summing to 31 h.", "r²SCAN+U single point with Berry-phase polarisation, 32 runs (64 atoms, 3×3×3 k-mesh, spin-polarised): 43 to 55 s each on one H100 GPU, summing to 25 min.", "HSE06 single point (64 atoms, 8 k-points, spin-polarised): 65 min on 16 vCPUs (AMD EPYC).", "HSE06 DFPT permittivity and Born charges with their ground state (64 atoms, 8 k-points, spin-polarised): 3.7 h on 32 vCPUs (AMD EPYC).", "Together these used 677 vCPU-hours and 25 min of an H100."]}}